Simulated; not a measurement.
{"title": "The residual resistivity of Al3Sc (L12) with Ge on sites of Al, 5.8 for each 100 of all its sites, which is 8% of its Al sites", "composition, at.%": {"Sc": 25.0, "Al": 69.2, "Ge": 5.8}, "the perfect crystal": "Al3Sc (L12), Pm-3m (221)", "series": ["The residual resistivity of Al3Sc (L12) with Ge on sites of Al", "The residual resistivity of Al3Sc (L12) with defects, about 6 for each 100 of all the crystal's sites", "The residual resistivity of aluminides with Ge on sites of Al, about 6 for each 100 of all the crystal's sites"], "method": "The Kubo–Greenwood formula, summed by our own script on the levels and velocities of plane-wave PAW DFT in VASP 6.6.1, in r²SCAN, PBEsol and LDA, all on structures that PBEsol relaxed at 400 eV on 2×2×2 k-points. Each method has one self-consistent run on each cell, on 8 other inequivalent k-points, at 400 eV, with a Gaussian smearing of 0.1 eV and the PBE PAW datasets Al, Sc_sv and Ge. The runs have no spin, and no moments were tried. A periodic cell conducts perfectly by itself, so each one's conductivity, as a mean over directions, was summed with an added scattering rate η of 0.1 to 0.5 eV (a Lorentzian's half width), and fitted to 1/(ρ + aη) + cη. The result is the cells' mean ρ, and the extrapolation is our own. The atoms are at rest, so it leaves out phonons, as well as grain boundaries, surfaces, spin–orbit coupling and localisation beyond the cell.", "structures found by": "Three supercells of different shapes each had 52 Sc and 156 Al sites. In each, 12 random Al atoms were replaced by Ge. Each cell was shaken and relaxed on the learned potential PET-MAD, and PBEsol then relaxed its atoms and its cell. The disorder is frozen in, and wasn't annealed. We didn't calculate whether the crystal would hold so much, or would hold it in this form, so a real film may instead have other defects, clusters or a second phase.", "our tests": "We compared about 680 of our results with about 3 defects for each 100 sites, in PBEsol, with the dilute limit by another method and program, which they needn't match exactly. In hosts with ample carriers, about 530 defects with no spin gave a median of 0.99 times that limit, with four fifths between 0.78 and 1.22 times, and all between 0.3 and 2.5. Another 70 weak scatterers, whose limit is under 5 µΩ·cm, gave 0.8 to 2.3 times, and 34 that were run with spin 0.2 to 1.9. In semimetals and other hosts with few carriers, 46 gave 0.1 to 3.3 times. That leaves out the cases that we call unresolved and ten whose guests lay in another place, and no larger amount was compared. The functionals share these errors, so their spread is no bound on them.", "lab check": "This method narrowly passed its lab check on crystals. r²SCAN (or PBEsol, for three with moments) was off by a factor of 1.32 on average, where our limit for passing is 1.35, against the measured residual resistivities of 21 crystals with 2 to 26% of vacancies or solutes. It gave 0.6 to 1.3 times the measured value, but 3.5 times for one nitride whose perfect crystal is unstable. It put in the right order all ten pairs that differ only in amount, and whose measured values differ by over 20%. None had interstitials or exchanged atoms, and none was of NiAl, TiN, Ru, Mo, Rh or Ir.", "results": {"r²SCAN": {"the residual resistivity, in µΩ·cm": 13.4, "the same from each cell alone, µΩ·cm": [13.4, 13.9, 12.8], "the same from η of 0.2 to 0.6 eV, µΩ·cm": 15.0, "the same for the perfect crystal, which should give zero, µΩ·cm": 0.2, "states at the Fermi level, per eV and atom": 0.33, "the perfect crystal's states there": 0.29}, "PBEsol": {"the residual resistivity, in µΩ·cm": 13.6, "the same from each cell alone, µΩ·cm": [14.3, 13.9, 12.6], "the same from η of 0.2 to 0.6 eV, µΩ·cm": 15.5, "the same for the perfect crystal, which should give zero, µΩ·cm": 0.3, "states at the Fermi level, per eV and atom": 0.37, "the perfect crystal's states there": 0.31}, "LDA": {"the residual resistivity, in µΩ·cm": 13.8, "the same from each cell alone, µΩ·cm": [14.6, 14.2, 12.6], "the same from η of 0.2 to 0.6 eV, µΩ·cm": 15.7, "the same for the perfect crystal, which should give zero, µΩ·cm": 0.3, "states at the Fermi level, per eV and atom": 0.37, "the perfect crystal's states there": 0.31}}, "the methods' range, as % of their mean": 3, "the resistivity over the number of defects for each 100 of all the sites, µΩ·cm": {"r²SCAN": 2.3, "PBEsol": 2.4, "LDA": 2.4}, "each element's rough share of the states at the Fermi level within the atoms' spheres, in r²SCAN, %": {"Sc": 64, "Al": 29, "Ge": 7}, "the relaxed cells, in PBEsol": {"density, g/cm³": 3.35, "the perfect crystal's density, g/cm³": 3.09, "swelling over the perfect crystal with as many sites, % by volume (unsure by 0.5 points or more)": -0.3, "the largest principal strain of any cell against the perfect crystal, at equal volumes, % (unsure by up to 2 points)": 0.2, "rms move of the atoms from their sites, Å": 0.04, "shortest and typical distance from an atom of the first element to the nearest of the second, Å": {"Ge–Ge": [2.91, 3.38], "Ge–Sc": [2.78, 2.81], "Ge–Al": [2.82, 2.86], "Sc–Sc": [3.89, 4.01], "Sc–Al": [2.82, 2.86], "Al–Al": [2.81, 2.85]}}, "the first cell": {"vectors, Å": [[-0.006, 8.157, -12.222], [0.002, 12.231, 8.145], [16.258, -0.002, 0.006]], "atoms, Å": [["Al", 16.25, 10.2, -10.18], ["Al", 2.03, 8.15, -10.18], ["Al", 2.03, 2.01, 0.01], ["Al", 16.25, 6.15, -2.03], ["Al", 2.04, 6.15, -4.1], ["Al", 0.01, 6.11, 2.04], ["Al", 2.04, 4.08, 2.03], ["Al", 2.04, 6.15, 0.02], ["Al", 0.01, 10.2, -6.11], ["Al", 2.04, 8.17, -6.11], ["Al", 2.03, 10.2, -8.15], ["Al", 16.25, 10.19, -2.04], ["Al", 2.03, 8.17, -2.03], ["Al", 2.02, 10.21, -4.07], ["Al", 0.03, 10.19, 2.01], ["Al", 2.03, 8.15, 2.05], ["Al", 2.04, 10.19, 0.0], ["Al", 0.03, 10.21, 6.14], ["Al", 2.02, 16.3, -6.11], ["Al", 2.03, 10.18, 4.09], ["Al", 0.02, 14.25, -6.15], ["Al", 2.03, 12.23, -6.12], ["Al", 2.04, 6.12, 4.07], ["Al", 16.25, 14.25, -2.0], ["Al", 2.0, 12.22, -2.04], ["Al", 1.99, 14.25, -4.1], ["Al", 0.0, 14.27, 2.04], ["Al", 2.03, 12.23, 2.04], ["Al", 2.01, 14.24, 0.04], ["Al", 16.24, 2.0, -2.04], ["Al", 2.03, 12.23, 6.11], ["Al", 2.03, 14.23, 4.04], ["Al", 16.25, 18.38, -2.04], ["Al", 2.02, 18.37, -4.08], ["Al", 0.0, 6.12, -6.11], ["Al", 2.04, 4.08, -6.11], ["Al", 2.04, 6.16, -8.12], ["Al", 4.04, 10.2, -10.22], ["Al", 6.1, 8.14, -10.22], ["Al", 6.07, 2.01, 0.03], ["Al", 4.06, 6.19, -2.03], ["Al", 6.08, 6.14, -4.09], ["Al", 4.05, 6.08, 2.04], ["Al", 6.09, 4.09, 1.99], ["Al", 6.09, 6.12, 0.0], ["Al", 4.05, 10.21, -6.07], ["Al", 6.09, 8.14, -6.08], ["Al", 4.06, 10.2, -2.03], ["Al", 6.09, 8.16, -2.03], ["Al", 6.09, 10.2, -4.07], ["Al", 4.04, 10.23, 2.03], ["Al", 6.09, 10.23, -0.02], ["Al", 4.05, 10.16, 6.12], ["Al", 6.08, 16.3, -6.1], ["Al", 6.09, 10.22, 4.1], ["Al", 4.05, 14.27, -6.11], ["Al", 6.09, 12.25, -6.08], ["Al", 6.09, 14.23, -8.13], ["Al", 6.13, 12.22, -2.04], ["Al", 6.13, 14.27, -4.1], ["Al", 4.06, 14.28, 2.03], ["Al", 6.09, 12.23, 2.03], ["Al", 6.13, 14.28, 0.03], ["Al", 4.06, 1.98, -2.04], ["Al", 6.07, 12.2, 6.12], ["Al", 6.06, 14.25, 4.04], ["Al", 4.08, 18.38, -2.03], ["Al", 6.13, 16.33, -2.03], ["Al", 6.09, 18.34, -4.08], ["Al", 4.06, 6.11, -6.12], ["Al", 6.07, 4.09, -6.1], ["Al", 6.08, 6.11, -8.13], ["Al", 8.14, 10.19, -10.23], ["Al", 10.16, 8.15, -10.18], ["Al", 10.2, 2.03, 0.01], ["Al", 8.14, 6.15, -2.03], ["Al", 10.2, 4.09, -2.04], ["Al", 10.12, 6.11, -4.06], ["Al", 8.14, 6.06, 2.03], ["Al", 10.15, 4.08, 2.03], ["Al", 10.15, 6.11, 0.0], ["Al", 8.14, 10.2, -6.08], ["Al", 10.12, 8.17, -6.11], ["Al", 10.15, 10.19, -8.15], ["Al", 8.13, 10.19, -2.04], ["Al", 10.16, 8.15, -2.03], ["Al", 10.17, 10.2, -4.07], ["Al", 8.15, 10.23, 2.05], ["Al", 10.12, 8.13, 2.04], ["Al", 10.12, 10.19, -0.02], ["Al", 8.14, 10.18, 6.12], ["Al", 10.17, 16.31, -6.13], ["Al", 10.13, 10.18, 4.09], ["Al", 8.15, 14.27, -6.12], ["Al", 10.16, 12.23, -6.12], ["Al", 10.16, 6.12, 4.06], ["Al", 8.14, 14.27, -2.04], ["Al", 10.17, 12.23, -2.03], ["Al", 10.17, 14.28, -4.08], ["Al", 8.12, 14.28, 2.05], ["Al", 10.13, 12.26, 2.05], ["Al", 10.16, 14.27, 0.01], ["Al", 10.21, 12.21, 6.1], ["Al", 10.21, 14.26, 4.06], ["Al", 8.13, 18.36, -2.04], ["Al", 10.17, 16.31, -2.04], ["Al", 10.17, 18.34, -4.07], ["Al", 8.12, 6.1, -6.1], ["Al", 10.11, 16.29, 2.06], ["Al", 10.11, 6.12, -8.16], ["Al", 12.19, 10.19, -10.17], ["Al", 14.22, 8.16, -10.17], ["Al", 14.23, 2.04, 0.0], ["Al", 12.2, 6.12, -2.03], ["Al", 14.23, 4.07, -2.04], ["Al", 14.26, 6.12, -4.05], ["Al", 12.18, 6.12, 2.04], ["Al", 14.23, 4.08, 2.03], ["Al", 14.23, 6.11, 0.0], ["Al", 12.18, 10.19, -6.11], ["Al", 14.25, 8.18, -6.1], ["Al", 14.22, 10.19, -8.14], ["Al", 12.19, 10.19, -2.04], ["Al", 14.22, 8.16, -2.04], ["Al", 14.22, 10.19, -4.07], ["Al", 14.26, 8.12, 2.01], ["Al", 14.25, 10.19, 0.0], ["Al", 12.18, 10.2, 6.14], ["Al", 12.16, 14.25, -6.15], ["Al", 14.22, 12.22, -6.14], ["Al", 14.22, 6.09, 4.06], ["Al", 12.17, 14.27, -1.98], ["Al", 14.21, 12.21, -1.99], ["Al", 12.2, 14.27, 2.04], ["Al", 14.26, 12.27, 2.01], ["Al", 14.22, 14.28, -0.01], ["Al", 12.2, 2.03, -2.05], ["Al", 14.23, 12.24, 6.14], ["Al", 14.23, 14.27, 4.08], ["Al", 12.19, 18.34, -2.03], ["Al", 14.22, 16.32, -1.99], ["Al", 14.23, 18.37, -4.05], ["Al", 14.27, 16.28, 2.04], ["Al", 14.26, 6.12, -8.15], ["Sc", 16.25, 8.15, -12.21], ["Sc", 0.04, 4.08, -4.04], ["Sc", 0.03, 4.08, -0.04], ["Sc", 0.0, 8.17, -8.15], ["Sc", 0.0, 8.16, -4.07], ["Sc", 0.0, 8.16, 0.0], ["Sc", 16.19, 8.19, 4.11], ["Sc", 16.25, 12.23, -8.15], ["Sc", 16.21, 12.26, -4.07], ["Sc", 16.26, 12.23, 0.01], ["Sc", 16.24, 12.2, 4.08], ["Sc", 16.2, 16.26, -4.07], ["Sc", 0.04, 16.32, -0.03], ["Sc", 4.06, 20.38, -4.08], ["Sc", 4.05, 4.08, -4.01], ["Sc", 4.05, 4.08, -0.06], ["Sc", 4.1, 8.2, -8.14], ["Sc", 4.06, 8.17, -4.07], ["Sc", 4.1, 8.17, 0.04], ["Sc", 4.1, 8.15, 4.04], ["Sc", 4.1, 12.19, -8.15], ["Sc", 4.06, 12.27, -4.04], ["Sc", 4.07, 12.26, -0.03], ["Sc", 4.06, 12.23, 4.07], ["Sc", 4.02, 16.26, -3.99], ["Sc", 4.02, 16.27, -0.08], ["Sc", 8.14, 0.02, -0.03], ["Sc", 8.08, 4.03, -3.98], ["Sc", 8.09, 4.03, -0.09], ["Sc", 8.09, 8.19, -8.15], ["Sc", 8.12, 8.16, -4.07], ["Sc", 8.09, 8.16, 0.04], ["Sc", 8.09, 8.15, 4.04], ["Sc", 8.08, 12.19, -8.15], ["Sc", 8.14, 12.23, -4.07], ["Sc", 8.13, 12.23, 0.0], ["Sc", 8.13, 12.26, 4.11], ["Sc", 8.13, 16.31, -4.08], ["Sc", 8.12, 16.31, 0.01], ["Sc", 12.2, 20.38, -4.07], ["Sc", 12.2, 4.11, -4.11], ["Sc", 12.2, 4.08, 0.0], ["Sc", 12.19, 8.12, -8.11], ["Sc", 12.19, 8.12, -4.1], ["Sc", 12.19, 8.18, 0.03], ["Sc", 12.27, 8.24, 4.06], ["Sc", 12.19, 12.23, -8.15], ["Sc", 12.22, 12.26, -4.07], ["Sc", 12.19, 12.2, 0.04], ["Sc", 12.24, 12.15, 4.03], ["Sc", 12.27, 16.27, -4.1], ["Sc", 12.19, 16.34, 0.05], ["Ge", 2.03, 4.08, -2.04], ["Ge", 1.97, 16.38, -2.05], ["Ge", 6.03, 4.13, -2.04], ["Ge", 6.09, 10.19, -8.16], ["Ge", 6.09, 8.15, 2.04], ["Ge", 4.12, 14.22, -2.04], ["Ge", 8.2, 1.98, -2.04], ["Ge", 12.12, 10.19, 1.99], ["Ge", 14.22, 16.3, -6.1], ["Ge", 14.28, 10.23, 4.08], ["Ge", 14.22, 14.22, -4.01], ["Ge", 12.19, 6.12, -6.1]]}, "run_times": ["relaxations with the learned potential PET-MAD, and not DFT, 4 runs (208 atoms): 34 to 47 s each on 4 vCPUs (AMD EPYC).", "PBEsol relaxation, in VASP, 4 runs (208 atoms): 578 to 2,010 s each on 32 vCPUs (AMD EPYC).", "r²SCAN single point with optical matrix elements, in VASP, 6 runs (208 atoms): 1,644 to 3,313 s each on 32 vCPUs (AMD EPYC, Intel Xeon).", "PBEsol single point with optical matrix elements, in VASP, 6 runs (208 atoms): 1,026 to 2,186 s each on 32 vCPUs (AMD EPYC, Intel Xeon).", "LDA single point with optical matrix elements, in VASP, 6 runs (208 atoms): 1,169 to 1,563 s each on 32 vCPUs (AMD EPYC, Intel Xeon)."]}